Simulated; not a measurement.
{"formula": "Ag2Mg3F8", "space_group": "C2/m", "property": "phonon spectrum", "method": {"name": "harmonic phonons by finite displacements in r²SCAN", "program": "The DFT code for the forces and phonopy 4.13 for the interpolation, with our own scripts for the force constants and sums", "known_error": "In our tests of r²SCAN on insulators without moments, the highest optical frequency at Γ, without any longitudinal shift, was typically 1.3% from the measured one (91 crystals) and the entropy at 298 K 1.2% (62), with nine in ten within about 6 and 4%, but one soft polar mode was 30% too low."}, "notes": ["The force constants are from frozen waves at 6 distinct wavevectors, on a superlattice that is at least 10 Å across.", "The LO–TO splitting is from Born charges and ε∞ found by perturbation theory with r²SCAN.", "The optical frequencies at Γ are without the shift of the longitudinal modes.", "The sums over the modes are given whether or not the crystal survives to each temperature, and leave out anharmonicity and thermal expansion.", "An instability between the calculated wavevectors could be missed, as could a weak one to a uniform strain.", "The Debye temperature is that of a Debye spectrum with the same mean frequency, and can lie far from the usual one, which rests on the sound waves.", "The dispersion's lines are in the reciprocal axes of the conventional cell, and run from Γ up to the wave that doubles the primitive cell. A point with * is interpolated, which is least sure for the lowest branches, and can make a real mode imaginary. At ζ = 0 the longitudinal modes have their shift for that direction.", "Wavevectors q are in the reciprocal axes of the conventional cell.", "The remaining notes are on the crystal's structure and ground state.", "r²SCAN puts Cu's and Ag's filled d levels too high, so such a compound's gap is typically 1 to 2 eV too narrow, and can close."], "caution": "The crystal's structure or ground state is in some doubt; see the notes after the results.", "structure": {"cell": {"a": 11.486, "b": 6.135, "c": 5.23, "beta": 71.46}, "sites": [["Ag", "4i", 0.2755, 0, 1.1605], ["Mg", "2a", 0, 0, 0], ["Mg", "4h", 0, 0.2594, 0.5], ["F", "4i", 0.0916, 0, 0.6008], ["F", "4i", 0.3984, 0, 0.4462], ["F", "8j", 0.0969, 0.2212, 0.1163]], "relaxed_in": "r²SCAN", "starting_structure": "a calculated one from the Alexandria database"}, "values": {"has_imaginary_modes": false, "highest_frequency_cm-1": 575, "optical_frequencies_at_gamma_cm-1": [65, 80, 88, 95, 99, 122, 132, 151, 177, 199, 202, 210, 221, 230, 250, 259, 262, 290, 290, 290, 310, 336, 354, 359, 378, 387, 408, 418, 421, 428, 438, 439, 450, 454, 489, 492], "highest_longitudinal_frequency_at_gamma_cm-1": 575, "frequencies_at_zone_boundary_cm-1": {"q = (1/2, 1/2, 1/2)": [41, 57, 58, 75, 82, 88, 90, 131, 132, 155, 156, 177, 181, 201, 212, 231, 238, 248, 251, 257, 287, 295, 298, 328, 333, 336, 369, 379, 392, 394, 412, 423, 428, 431, 455, 474, 479, 496, 536], "q = (1/2, 1/2, 0)": [41, 56, 60, 69, 76, 91, 94, 96, 146, 149, 163, 171, 193, 202, 214, 224, 226, 241, 247, 282, 291, 293, 301, 320, 327, 347, 364, 385, 394, 413, 414, 422, 424, 440, 455, 462, 482, 507, 516], "q = (1, 0, 0)": [42, 44, 56, 68, 80, 88, 90, 113, 124, 130, 161, 171, 187, 201, 211, 218, 240, 247, 253, 262, 280, 290, 291, 317, 329, 352, 361, 380, 386, 401, 418, 423, 433, 434, 440, 460, 487, 505, 575], "q = (1, 0, 1/2)": [48, 52, 53, 68, 79, 88, 116, 119, 125, 140, 158, 162, 178, 191, 208, 225, 228, 241, 249, 251, 263, 280, 318, 330, 338, 344, 366, 386, 387, 414, 422, 428, 428, 430, 448, 467, 478, 506, 542], "q = (0, 0, 1/2)": [54, 62, 71, 76, 82, 86, 100, 118, 121, 126, 153, 166, 184, 196, 220, 221, 223, 245, 254, 257, 267, 279, 323, 326, 341, 361, 363, 386, 388, 416, 419, 427, 430, 435, 436, 458, 473, 518, 526]}, "dispersion_cm-1": {"(ζ, 0, 0)": {"ζ = 0": [0, 0, 0, 65, 80, 88, 95, 101, 122, 148, 151, 191, 199, 202, 210, 221, 230, 250, 261, 262, 290, 290, 290, 310, 336, 354, 359, 378, 387, 413, 418, 421, 428, 438, 439, 454, 479, 492, 575], "ζ = 1/2*": [24, 28, 64, 69, 75, 80, 91, 95, 128, 140, 158, 182, 192, 202, 211, 219, 235, 248, 258, 262, 281, 290, 294, 313, 332, 353, 360, 379, 387, 406, 418, 422, 431, 436, 439, 457, 483, 499, 575], "ζ = 1": [42, 44, 56, 68, 80, 88, 90, 113, 124, 130, 161, 171, 187, 201, 211, 218, 240, 247, 253, 262, 280, 290, 291, 317, 329, 352, 361, 380, 386, 401, 418, 423, 433, 434, 440, 460, 487, 505, 575]}, "(0, ζ, 0)": {"ζ = 0": [0, 0, 0, 65, 80, 95, 96, 99, 122, 132, 151, 177, 202, 210, 210, 221, 234, 250, 259, 262, 290, 290, 302, 310, 336, 354, 359, 380, 387, 408, 421, 428, 438, 439, 450, 452, 489, 492, 539], "ζ = 1/2*": [43, 50, 66, 68, 79, 81, 94, 100, 146, 149, 165, 172, 192, 203, 213, 224, 226, 244, 244, 281, 291, 295, 299, 321, 329, 345, 364, 385, 393, 404, 415, 421, 428, 439, 462, 467, 484, 489, 525], "ζ = 1": [42, 44, 56, 68, 80, 88, 90, 113, 124, 130, 161, 171, 187, 201, 211, 218, 240, 247, 253, 262, 280, 290, 291, 317, 329, 352, 361, 380, 386, 401, 418, 423, 433, 434, 440, 460, 487, 505, 575]}, "(0, 0, ζ)": {"ζ = 0": [0, 0, 0, 65, 80, 88, 95, 114, 122, 134, 151, 177, 199, 202, 210, 221, 230, 250, 262, 263, 290, 290, 295, 310, 336, 359, 370, 378, 387, 414, 418, 421, 428, 439, 447, 454, 489, 492, 551], "ζ = 1/4*": [33, 37, 65, 76, 76, 83, 92, 121, 134, 135, 151, 174, 181, 184, 213, 215, 222, 255, 260, 265, 284, 303, 306, 320, 326, 336, 382, 387, 399, 401, 419, 421, 429, 434, 448, 457, 479, 504, 541], "ζ = 1/2": [54, 62, 71, 76, 82, 86, 100, 118, 121, 126, 153, 166, 184, 196, 220, 221, 223, 245, 254, 257, 267, 279, 323, 326, 341, 361, 363, 386, 388, 416, 419, 427, 430, 435, 436, 458, 473, 518, 526]}}, "density_of_states": {"bin_width_cm-1": 40, "percent_of_modes": [1, 11, 8, 8, 7, 9, 9, 8, 7, 9, 11, 7, 4, 2, 0]}, "mean_frequency_cm-1": 271, "mean_frequency_by_element_cm-1": {"Ag": 84, "Mg": 347, "F": 290}, "debye_temperature_of_the_mean_frequency_K": 520, "widest_gap_cm-1": 0, "zero_point_energy_meV_per_atom": 50.4, "vibrational_free_energy_meV_per_atom": {"50 K": 50, "100 K": 47, "200 K": 34, "298 K": 13, "600 K": -93, "1000 K": -292}, "vibrational_entropy_J_per_K_mol_atoms": {"50 K": 2.7, "100 K": 7.6, "200 K": 17.3, "298 K": 25.2, "600 K": 41.1, "1000 K": 53.5}, "isochoric_heat_capacity_J_per_K_mol_atoms": {"50 K": 4.6, "100 K": 10.2, "200 K": 17.9, "298 K": 21.1, "600 K": 23.9, "1000 K": 24.5}, "isochoric_specific_heat_at_298_K_J_per_g_K": 0.623, "mean_on_site_force_constant_N_per_m": {"Ag": 59, "Mg": 201, "F": 109}, "rms_displacement_along_one_axis_at_298_K_Å": {"Ag": 0.128, "Mg": 0.104, "F": 0.119}, "rms_displacement_along_one_axis_at_0_K_Å": {"Ag": 0.047, "Mg": 0.053, "F": 0.064}, "rms_displacement_by_axis_at_298_K_Å": {"Ag": {"a": 0.112, "b": 0.138, "c": 0.136}, "Mg": {"a": 0.116, "b": 0.097, "c": 0.096}, "F": {"a": 0.124, "b": 0.115, "c": 0.117}}}, "ground_state": {"method": "r²SCAN", "program": "dft", "energy_above_hull_meV_per_atom": 64, "magnetic_order": "none"}, "notes_on_the_results": {"notes": ["The zone's boundary is listed only where a wave doubles the cell. The softest mode there has 67% of its kinetic energy on Ag and 24% on F, and moves the atoms mostly along c.", "The spectrum has no gap wider than 6 cm⁻¹.", "The remaining notes are on the crystal's structure and ground state.", "The crystal's relaxation moved far from the starting structure."]}, "run_times": {"this_property": ["r²SCAN single point, 27 runs (13 atoms, 128 k-points): 20 to 36 s each on 4 vCPUs (AMD EPYC), summing to 13 min.", "r²SCAN single point, 79 runs (26 atoms, 64 k-points): 13 to 40 s each on 16 vCPUs, summing to 22 min.", "r²SCAN DFPT permittivity and Born charges with their ground state (13 atoms, 60 k-points, further k-points of its own for the field's response): 25 s on 16 vCPUs (AMD EPYC).", "phonopy, phonon spectrum and thermal properties from given force constants (13 atoms): 18 s on 4 vCPUs (Intel Xeon).", "phonopy, phonon density of states from given force constants (13 atoms): 8 s on 4 vCPUs (Intel Xeon).", "phonopy, phonon dispersion from given force constants (13 atoms): 2 s on 4 vCPUs (Intel Xeon).", "Together these used 6.8 vCPU-hours."]}}